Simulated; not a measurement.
{"property": "segregation of a dopant, solute or vacancy to a planar fault", "host": "Ir", "host_structure": "fcc", "fault": "intrinsic stacking fault on (1 1 1)", "guest": "Ru on a site of Ir", "series": ["Guests on sites of Ir at the intrinsic stacking fault on (1 1 1) in fcc Ir"], "definition": "A segregation energy is that of the cell with the guest at a site, less that with it at the reference, 12.2 Å from the fault's middle. A negative one means that the fault binds the guest.", "method": "r²SCAN, with plane waves and PAW, in a fixed periodic cell of 132 sites, in which the faults lie 24 Å apart and the guest 9.4 Å from its images. The learned potential PET-MAD, which knows no charge, relaxed 15 starts, with the guest or its neighbours pushed off each site. r²SCAN relaxed every atom, from each ideal site, keeping each start's symmetry. The plane waves faded out smoothly about a cutoff of 570 eV, with Gaussian smearing of 0.2 eV, and energies are taken to zero width. It was relaxed on 4×4×1 k-points, and its energy is on 7×7×2. The DFT code's search for lower electronic states ran on each final structure, on the coarser mesh, and included magnetic ones. PBEsol and RPBE repeated the main sites as single points on r²SCAN's structures, at 360 and 360 eV. The structures were scaled by 0.996 for PBEsol and 1.011 for RPBE, which brings the pure host to that functional's own volume. There is no spin–orbit coupling, and no vibration or temperature. Neighbours are listed out to 3.32 Å, or to 1.22 times the nearest one's distance if that is more.", "known_errors": "No segregation energy has been checked directly. The changes that they imply in an intrinsic fault's energy missed their check against four measured alloys of Cu and Ag, with 5 to 10% of solute: all fell, as measured, but the median error was 75% (8 mJ/m²), and the three of Cu fell too far. Wider or longer cells, or denser k-meshes, moved the energies of ten substitutional solutes in nonmagnetic elemental metals by 0.005 eV (5%) on average, and at most by 0.02. Larger cells weren't tried in compounds. A search with three times the starts and no symmetry changed one of 13 cases drawn at random, none of them an interstitial, by over 0.01 eV. That was Ni in TiN, by 0.06, which can leave its site in several directions. A metal's expansion is an estimate, corrected by the finer mesh's stress and a guessed stiffness, and can differ by 0.05 Å from its relaxed structure's.", "segregation_energy_on_the_site_nearest_the_fault's_middle_eV": {"r2SCAN": -0.08, "PBEsol": -0.074, "RPBE": -0.069}, "agreement": "The methods agree on the sign. They span 0.011, or 15% of their mean size.", "sites": [{"height_ang": -1.12, "segregation_energy_eV": {"r2SCAN": -0.08, "PBEsol": -0.074, "RPBE": -0.069}, "r2SCAN": {"without_the_guest": {"stacking": "hexagonal", "neighbours_ang": "9 Ir at 2.718, 3 Ir at 2.741", "bader_charge_e": -0.02}, "neighbours_ang": "3 Ir at 2.699, 6 Ir at 2.710, 3 Ir at 2.722", "move_off_the_site_ang": 0.01, "bader_charge_e": 0.37, "segregation_on_the_coarser_mesh_eV": -0.085}}, {"height_ang": -3.34, "segregation_energy_eV": {"r2SCAN": -0.053, "PBEsol": -0.046, "RPBE": -0.044}, "r2SCAN": {"without_the_guest": {"stacking": "cubic", "neighbours_ang": "6 Ir at 2.715, 6 Ir at 2.719", "bader_charge_e": 0.02}, "neighbours_ang": "3 Ir at 2.697, 9 Ir at 2.707", "move_off_the_site_ang": 0.01, "bader_charge_e": 0.4, "segregation_on_the_coarser_mesh_eV": -0.047}}, {"height_ang": -5.55, "segregation_energy_eV": {"r2SCAN": -0.002}, "r2SCAN": {"without_the_guest": {"stacking": "cubic", "neighbours_ang": "3 Ir at 2.713, 9 Ir at 2.720", "bader_charge_e": 0.0}, "neighbours_ang": "3 Ir at 2.701, 9 Ir at 2.708", "move_off_the_site_ang": 0.0, "bader_charge_e": 0.38, "segregation_on_the_coarser_mesh_eV": 0.01}}, {"height_ang": -10.0, "segregation_energy_eV": {"r2SCAN": -0.002}, "r2SCAN": {"without_the_guest": {"stacking": "cubic", "neighbours_ang": "12 Ir at 2.719", "bader_charge_e": 0.0}, "neighbours_ang": "12 Ir at 2.707", "move_off_the_site_ang": 0.0, "bader_charge_e": 0.38, "segregation_on_the_coarser_mesh_eV": 0.003}}, {"height_ang": -12.22, "role": "the reference", "stands_at_eV": 0.0, "r2SCAN": {"without_the_guest": {"stacking": "cubic", "neighbours_ang": "12 Ir at 2.719", "bader_charge_e": 0.0}, "neighbours_ang": "12 Ir at 2.707", "move_off_the_site_ang": 0.0, "bader_charge_e": 0.38}}], "change_in_the_fault's_energy_for_each_percent_of_those_sites_mJ_per_m2": {"about": "It's an estimate for dilute guests spread at random, with no segregation. One part sums the energies on the 6 atomic planes of Ir nearest the fault, and is uncertain by about 0.8, from the reference alone. The other is from the clean fault's energies in the DFT code under biaxial strains of ±2%, as each per cent changes the lattice by −0.018%, taken as alike along all axes.", "r2SCAN": -6.5, "its_parts": {"from_the_sites": -6.8, "from_the_lattice": 0.3}}, "relaxation_volume_at_the_reference_from_the_cell's_pressure_r2SCAN_ang3": -0.8, "clean_fault_r2SCAN": {"energy_mJ_per_m2": 437, "expansion_along_the_normal_ang": 0.01, "volume_for_each_site_ang3": 14.22}, "perfect_crystal_r2SCAN": {"space_group": "Fm-3m (225)", "unstrained_cell_to_which_the_indices_refer": {"a_ang": 3.845, "b_ang": 3.845, "c_ang": 3.845, "alpha": 90.0, "beta": 90.0, "gamma": 90.0}, "bulk_modulus_at_fixed_shape_and_sites_GPa": 377}, "structures_r2SCAN": {"about": "The atoms are those nearest the guest, in Å from it, with z along the fault's normal.", "cell_ang": [[8.157, -4.709, 0.0], [0.0, 9.419, 0.0], [0.0, 0.0, 24.431]], "at_a_height_of_-1.12_ang": ["Ru 0.000 0.000 0.000", "Ir 1.351 0.780 -2.203", "Ir 0.000 -1.560 -2.203", "Ir -1.351 0.780 -2.203", "Ir 1.356 2.347 -0.005", "Ir 2.710 0.001 -0.005", "Ir -1.355 -2.348 -0.005", "Ir 1.355 -2.348 -0.005", "Ir -2.710 0.001 -0.005", "Ir -1.356 2.347 -0.005", "Ir 1.357 0.783 2.225", "Ir 0.000 -1.567 2.225", "Ir -1.357 0.783 2.225", "Ir -2.718 -1.569 -2.215", "Ir 2.718 -1.569 -2.215", "Ir 0.000 3.139 -2.215", "Ir -2.719 -1.570 2.238", "Ir 2.719 -1.570 2.238", "Ir 0.000 3.139 2.238", "Ir 0.000 0.000 4.449", "Ir -1.359 -0.785 -4.430", "Ir 0.000 1.569 -4.430", "Ir 1.359 -0.785 -4.430", "Ir 2.718 3.138 -2.216", "Ir 4.077 0.785 -2.216", "Ir -1.358 -3.923 -2.216", "Ir 1.358 -3.923 -2.216", "Ir -4.077 0.785 -2.216", "Ir -2.718 3.138 -2.216", "Ir -4.078 -2.354 -0.005"], "at_the_reference": ["Ru 0.000 0.000 0.000", "Ir 1.354 0.782 -2.209", "Ir -1.354 -0.782 2.209", "Ir 1.354 -0.782 2.209", "Ir 0.000 -1.563 -2.209", "Ir 0.000 1.563 2.209", "Ir -1.354 0.782 -2.209", "Ir 1.354 2.345 0.000", "Ir 2.707 0.000 0.000", "Ir -1.354 -2.345 0.000", "Ir 1.354 -2.345 0.000", "Ir -2.707 0.000 0.000", "Ir -1.354 2.345 0.000", "Ir 2.718 1.569 2.218", "Ir -2.718 -1.569 -2.218", "Ir 0.000 -3.139 2.218", "Ir 2.718 -1.569 -2.218", "Ir -2.718 1.569 2.218", "Ir 0.000 3.139 -2.218", "Ir 1.358 0.784 4.436", "Ir -1.358 -0.784 -4.436", "Ir 0.000 -1.569 4.436", "Ir 1.358 -0.784 -4.436", "Ir -1.358 0.784 4.436", "Ir 0.000 1.569 -4.436", "Ir -4.077 -0.785 2.218", "Ir 2.719 3.139 -2.218", "Ir -2.719 -3.139 2.218", "Ir 4.077 0.785 -2.218", "Ir -1.359 -3.924 -2.218"]}, "run_times": ["r²SCAN relaxation of the perfect crystal, in the DFT code (1 atoms): 14 s on 8 vCPUs (AMD EPYC).", "r²SCAN relaxation of a fault, with single points of it and of the perfect crystal, in the DFT code, in which at least one calculation stopped for want of memory (11 atoms): 489 s on 16 vCPUs (AMD EPYC).", "a search of a guest's sites and forms on the learned potential PET-MAD (132 atoms): 68 s on 16 vCPUs (AMD EPYC).", "r²SCAN runs of the wide cell without a guest, in the DFT code, 2 runs (132 atoms): 96 to 470 s each on 16 vCPUs (AMD EPYC, Intel Xeon).", "r²SCAN relaxation and single point of a guest at one site, in the DFT code, 5 runs (132 atoms): 2,093 to 3,841 s each on 16 vCPUs (AMD EPYC, Intel Xeon).", "PBEsol search for the perfect crystal's volume, in the DFT code (1 atoms): 5 s on 8 vCPUs (AMD EPYC).", "PBEsol single points on r²SCAN's structures, in the DFT code, 3 runs (132 atoms): 281 to 942 s each on 16 vCPUs (AMD EPYC, Intel Xeon).", "RPBE search for the perfect crystal's volume, in the DFT code (1 atoms): 4 s on 8 vCPUs (AMD EPYC).", "RPBE single points on r²SCAN's structures, in the DFT code, 3 runs (132 atoms): 370 to 774 s each on 16 vCPUs (AMD EPYC)."]}